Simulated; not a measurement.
{"material": "amorphous SiO₂/largely crystalline HfO₂ with an oxide layer of 50% Be and 50% C, at 3.6×10¹⁴ cations/cm²", "family": "thinner and thicker dipole layers between amorphous silica and largely crystalline hafnia", "design": {"dopant": "Be", "codopant": "C", "share": 50, "cations": 4}, "added_cations_1e14_per_cm2": {"Be": 1.81, "C": 1.81}, "method": "Learned potentials made this structure. NEP89 quenched the two films, and PET-MAD relaxed them, and then, with every mass set to 25 u, melted the middle of the stack at 5000 K, held it at 3200 K for 4.5 ps, cooled it to 1400 K in 9 ps and then to 100 K, and relaxed it. r²SCAN at 500 eV (PAW, Γ point, dipole correction) then relaxed it for up to 12 steps, towards 0.12 eV/Å. Atoms tagged 0 stayed where the potentials put them, and those tagged 2 moved as one body. The undoped stacks' and crystalline oxides' values were calculated beforehand in the DFT code, with the same PAW files. A threshold shift is the vacuum step of a blank, which is the same stack with a layer of HfO₂, less this stack's. In trials with C alone, at eight cations a cell, no chain of bonds joined the silica to the hafnia in 12 of 16 cells. The shift of such a cell is that of two separate faces with the oxide between them, and not of a bonded gate stack. About half of the carbon was free CO₂. The blank's layer has as many cations as this one. What HSE06 adds to the blank is taken from a blank with eight. No cell was tested for whether bonds still join the silica to the hafnia.", "check_against_measurements": "At this dose the method failed its check. With La, Al and Y, mean shifts from the blank were 0.165 V off, where predicting no shift gives 0.166, though the three came out in the measured order. From the stack with no layer, which wasn't the check's zero, they were 0.05 V off. The measured values were interpolated or scaled from other doses, and the other elements and quantities are unchecked at this one. No measured shift was compared for Be. No measured shift was compared for C.", "limits": "There is no silicon channel, gate metal or fixed charge, and the layer was put at the interface by hand. The potentials have no explicit long-range electrostatics. PET-MAD's energies favour large dipoles more than r²SCAN's do, so it probably exaggerates differences between layers. The slab's free faces can set its gap. The melt's height is fixed by an assumed volume for each oxide, which the added thickness mostly repeats.", "note": "This is one small glass. Its step scatters from glass to glass by 0.6 to 1.2 V, depending on the layer, so only the mean of many is a prediction. A state's shares are as the DFT code divides it among the atoms, and another division would give other shares.", "zero_of_the_shifts": "The blank only adds HfO₂ to HfO₂, which should shift nothing, yet its vacuum step lies 0.21 ± 0.05 V from that of the stack with no layer, for an unknown cause. So the zero of these shifts is unsure by about that much, and those from the blank were mostly more negative than the measured ones. This layer's mean shift is negative from the blank and positive from the stack with no layer, so the calculation doesn't show which way it moves a threshold.", "threshold_shift_of_all_cells_V": {"mean": -0.078, "standard_error": 0.097, "cells": 120, "mean_from_the_stack_with_no_layer": 0.145}, "r2SCAN": {"vacuum_step_hafnia_less_silica_eV": -0.184, "slab_gap_eV": 4.043, "highest_filled_state_shares": {"O": 0.95, "Si": 0.0, "Hf": 0.05, "Be": 0.0, "C": 0.0}, "lowest_empty_state_shares": {"O": 0.41, "Si": 0.04, "Hf": 0.51, "Be": 0.0, "C": 0.04}, "threshold_shift_V": -0.988, "largest_force_left_eV_per_angstrom": 0.083, "dopants": {"Be": {"effective_coordination_number": 3.22, "oxygen_bond_angstrom": 1.588, "share_of_its_oxygens_on_Si": 0.0, "share_of_its_oxygens_on_Hf": 1.0}, "C": {"effective_coordination_number": 2.46, "oxygen_bond_angstrom": 1.221, "share_of_its_oxygens_on_Si": 0.0, "share_of_its_oxygens_on_Hf": 0.8}}, "Si_O_Si_bridges": 44, "oxygens_on_one_Si": 8, "O_O_bonds": 0}, "structure_from_the_learned_potentials": {"cell_angstrom": [10.5, 10.5, 28.0], "elements": "O Si O Si O O O Si O O Si Si O O Si Si O Si O Si O O O O O O Si O O Si Si O Si O O O O O O O O O Si O Si Si Si Si O O O O O O O O Si Si O O O O Si Si O O Si O O O O Si O O Hf O Hf O O O O O O O Hf Hf O Hf O O O O O O O O O O O Hf O Hf O O O Hf Hf O Hf O Hf O O O O Hf O O O O O Hf Hf Hf O Hf O Hf O O O O O Hf Hf O Hf Hf Hf O Hf O Hf O Be O O C O C Be O O O", "tags": "1001101011100111000101100011100111001000000110010111100010001011001111101211211111111112221221112222222121112221222121212221111122212112222111221111111111", "positions_angstrom": [[5.99, 1.084, 12.24], [8.084, 5.656, 6.648], [2.458, 1.23, 7.844], [0.816, 1.71, 11.912], [4.058, 6.085, 9.962], [4.621, 7.228, 5.553], [2.557, 3.136, 9.867], [8.967, 0.831, 7.232], [3.976, 7.227, 12.314], [8.798, 7.811, 12.734], [3.094, 3.433, 11.363], [7.81, 8.662, 6.849], [7.625, 8.585, 8.482], [8.317, 6.732, 10.541], [3.118, 6.361, 11.259], [6.562, 9.13, 9.612], [8.011, 5.58, 8.276], [2.859, 3.557, 5.815], [8.404, 7.239, 6.321], [8.072, 6.453, 12.104], [5.014, 1.647, 7.29], [10.401, 6.394, 14.564], [7.422, 3.178, 11.645], [6.356, 9.006, 6.217], [0.539, 3.223, 8.012], [4.599, 8.04, 8.016], [6.021, 2.397, 11.344], [9.29, 4.347, 10.102], [5.935, 8.922, 13.078], [5.016, 5.669, 5.967], [3.93, 6.607, 8.442], [7.521, 9.717, 10.809], [1.238, 7.392, 9.261], [2.674, 4.926, 11.852], [9.648, 1.973, 6.283], [4.716, 5.544, 7.544], [0.967, 0.959, 10.466], [10.43, 6.488, 9.0], [6.643, 5.344, 5.883], [5.637, 10.237, 8.806], [2.336, 6.854, 8.2], [2.965, 3.714, 7.426], [6.07, 1.26, 8.437], [8.837, 5.108, 12.567], [5.497, 7.757, 12.098], [10.417, 3.417, 6.493], [4.815, 8.59, 6.487], [8.664, 9.346, 11.88], [9.85, 0.458, 8.526], [9.979, 9.496, 10.992], [8.542, 10.092, 13.292], [2.254, 2.399, 12.3], [1.784, 7.149, 10.781], [3.967, 4.629, 5.22], [7.546, 1.38, 7.79], [0.984, 8.976, 9.092], [7.105, 2.783, 15.408], [3.644, 0.997, 6.702], [3.87, 9.921, 6.272], [9.304, 4.615, 6.263], [4.677, 3.284, 11.618], [1.226, 3.705, 5.511], [9.055, 5.797, 9.446], [8.9, 3.792, 11.56], [8.76, 9.914, 6.444], [3.258, 1.998, 5.455], [0.18, 10.236, 9.715], [5.648, 8.137, 10.506], [5.993, 2.173, 9.742], [10.124, 2.842, 11.947], [0.381, 0.783, 13.108], [2.073, 2.758, 8.378], [6.506, 6.485, 12.422], [3.175, 9.116, 20.959], [8.722, 3.935, 17.468], [6.466, 7.491, 17.773], [1.423, 8.001, 21.244], [3.45, 4.87, 18.595], [1.382, 2.551, 19.048], [6.956, 2.384, 16.997], [5.706, 2.559, 14.651], [9.948, 2.22, 16.792], [4.596, 7.926, 19.217], [3.573, 3.459, 16.407], [10.167, 1.347, 14.887], [3.141, 6.725, 18.601], [6.025, 10.008, 18.0], [10.174, 0.088, 22.347], [8.422, 4.186, 22.773], [4.921, 4.185, 22.78], [0.886, 10.313, 18.043], [8.425, 1.38, 22.722], [1.426, 9.44, 22.771], [3.43, 1.017, 17.149], [10.374, 5.029, 17.461], [1.306, 7.432, 18.97], [10.173, 9.116, 20.958], [8.422, 9.438, 22.773], [4.923, 6.629, 22.723], [3.175, 5.336, 22.349], [10.17, 1.339, 20.762], [3.175, 0.085, 22.35], [1.42, 6.63, 22.716], [8.113, 5.478, 18.587], [1.419, 1.381, 22.719], [10.264, 1.315, 18.631], [9.986, 6.641, 18.491], [7.558, 9.288, 15.516], [6.674, 0.086, 22.349], [3.176, 3.866, 20.958], [8.422, 2.75, 21.247], [4.708, 0.157, 14.915], [6.669, 3.867, 20.959], [3.175, 1.339, 20.767], [4.924, 9.437, 22.776], [6.397, 0.163, 13.944], [6.668, 6.59, 20.767], [2.002, 8.381, 15.322], [6.671, 9.118, 20.957], [10.361, 10.01, 15.501], [10.173, 6.588, 20.763], [8.422, 8.001, 21.247], [6.672, 5.335, 22.351], [9.216, 8.566, 14.835], [1.772, 1.318, 15.235], [7.823, 8.965, 17.55], [9.39, 7.772, 16.728], [3.269, 2.934, 18.28], [1.426, 4.188, 22.773], [3.175, 6.589, 20.765], [4.927, 1.38, 22.725], [5.048, 2.446, 19.103], [8.425, 6.627, 22.717], [3.78, 1.899, 15.308], [2.031, 10.222, 16.518], [10.174, 3.864, 20.958], [4.923, 7.999, 21.248], [1.425, 2.75, 21.245], [10.174, 5.336, 22.346], [8.45, 7.868, 19.188], [6.698, 1.302, 18.656], [8.507, 0.15, 18.416], [4.922, 2.749, 21.25], [6.672, 1.341, 20.765], [5.38, 8.577, 18.118], [8.077, 1.647, 14.69], [8.486, 2.619, 19.093], [0.149, 5.259, 14.578], [0.417, 4.14, 14.558], [2.719, 7.762, 16.171], [7.155, 6.652, 19.014], [3.378, 8.563, 17.024], [2.756, 6.534, 16.406], [7.942, 4.16, 15.593]]}, "structure_after_r2SCAN": {"cell_angstrom": [10.5, 10.5, 28.0], "elements": "O Si O Si O O O Si O O Si Si O O Si Si O Si O Si O O O O O O Si O O Si Si O Si O O O O O O O O O Si O Si Si Si Si O O O O O O O O Si Si O O O O Si Si O O Si O O O O Si O O Hf O Hf O O O O O O O Hf Hf O Hf O O O O O O O O O O O Hf O Hf O O O Hf Hf O Hf O Hf O O O O Hf O O O O O Hf Hf Hf O Hf O Hf O O O O O Hf Hf O Hf Hf Hf O Hf O Hf O Be O O C O C Be O O O", "tags": "1001101011100111000101100011100111001000000110010111100010001011001111101211211111111112221221112222222121112221222121212221111122212112222111221111111111", "positions_angstrom": [[5.904, 1.147, 12.222], [8.084, 5.656, 6.648], [2.458, 1.23, 7.844], [0.729, 1.676, 11.991], [4.032, 6.057, 9.953], [4.621, 7.228, 5.553], [2.501, 3.101, 9.878], [8.967, 0.831, 7.232], [3.939, 7.178, 12.296], [8.712, 7.928, 12.751], [3.028, 3.411, 11.376], [7.81, 8.662, 6.849], [7.625, 8.585, 8.482], [8.329, 6.762, 10.545], [3.079, 6.322, 11.246], [6.554, 9.131, 9.613], [8.011, 5.58, 8.276], [2.859, 3.557, 5.815], [8.404, 7.239, 6.321], [8.059, 6.535, 12.115], [5.014, 1.647, 7.29], [9.791, 6.412, 14.738], [7.363, 3.25, 11.628], [6.356, 9.006, 6.217], [0.539, 3.223, 8.012], [4.599, 8.04, 8.016], [5.972, 2.444, 11.324], [9.306, 4.362, 10.133], [5.751, 8.957, 13.035], [5.016, 5.669, 5.967], [3.93, 6.607, 8.442], [7.461, 9.768, 10.812], [1.234, 7.392, 9.259], [2.591, 4.903, 11.833], [9.648, 1.973, 6.283], [4.716, 5.544, 7.544], [0.892, 0.968, 10.517], [10.43, 6.488, 9.0], [6.643, 5.344, 5.883], [5.637, 10.237, 8.806], [2.336, 6.854, 8.2], [2.965, 3.714, 7.426], [6.07, 1.26, 8.437], [8.805, 5.171, 12.56], [5.44, 7.747, 12.073], [10.417, 3.417, 6.493], [4.815, 8.59, 6.487], [8.605, 9.446, 11.9], [9.85, 0.458, 8.526], [9.91, 9.49, 10.976], [8.431, 10.258, 13.273], [2.185, 2.387, 12.338], [1.768, 7.145, 10.773], [3.967, 4.629, 5.22], [7.546, 1.38, 7.79], [0.984, 8.976, 9.092], [6.557, 3.056, 15.255], [3.644, 0.997, 6.702], [3.87, 9.921, 6.272], [9.304, 4.615, 6.263], [4.616, 3.32, 11.539], [1.226, 3.705, 5.511], [9.053, 5.807, 9.459], [8.854, 3.836, 11.587], [8.76, 9.914, 6.444], [3.258, 1.998, 5.455], [0.157, 10.23, 9.731], [5.638, 8.115, 10.478], [5.996, 2.191, 9.723], [10.022, 2.838, 12.078], [0.255, 0.738, 13.154], [2.073, 2.758, 8.378], [6.491, 6.526, 12.416], [2.574, 9.375, 20.859], [8.13, 4.172, 17.365], [5.931, 7.754, 17.689], [0.822, 8.26, 21.145], [2.928, 5.153, 18.465], [0.801, 2.85, 18.954], [6.386, 2.63, 16.85], [5.132, 3.098, 14.544], [9.403, 2.464, 16.689], [3.965, 8.245, 19.068], [3.036, 3.671, 16.326], [9.73, 1.658, 14.764], [2.537, 6.995, 18.506], [5.526, 10.253, 17.896], [9.572, 0.348, 22.248], [7.821, 4.445, 22.674], [4.32, 4.444, 22.681], [0.43, 10.632, 18.093], [7.824, 1.639, 22.623], [0.824, 9.699, 22.671], [2.975, 1.208, 17.054], [9.81, 5.209, 17.453], [0.719, 7.682, 18.933], [9.571, 9.375, 20.858], [7.82, 9.697, 22.674], [4.321, 6.888, 22.624], [2.573, 5.595, 22.25], [9.569, 1.598, 20.663], [2.574, 0.344, 22.25], [0.819, 6.889, 22.616], [7.511, 5.714, 18.476], [0.818, 1.64, 22.62], [9.698, 1.593, 18.54], [9.423, 6.83, 18.472], [7.298, 9.408, 15.4], [6.072, 0.346, 22.25], [2.574, 4.125, 20.859], [7.82, 3.009, 21.148], [4.538, 0.49, 14.868], [6.068, 4.126, 20.86], [2.574, 1.598, 20.668], [4.322, 9.696, 22.677], [6.193, 0.171, 13.933], [6.066, 6.849, 20.668], [0.97, 8.59, 15.248], [6.069, 9.377, 20.858], [9.839, 10.444, 15.641], [9.571, 6.847, 20.663], [7.82, 8.26, 21.147], [6.07, 5.594, 22.252], [9.121, 8.762, 14.906], [1.3, 1.641, 15.219], [7.329, 9.213, 17.446], [9.014, 8.034, 16.773], [2.703, 3.211, 18.191], [0.824, 4.447, 22.673], [2.573, 6.848, 20.666], [4.325, 1.639, 22.626], [4.48, 2.71, 18.998], [7.823, 6.886, 22.618], [3.373, 2.141, 15.226], [1.466, 10.532, 16.514], [9.573, 4.123, 20.858], [4.322, 8.258, 21.149], [0.823, 3.009, 21.146], [9.573, 5.595, 22.247], [7.878, 8.101, 19.101], [6.135, 1.574, 18.543], [7.971, 0.403, 18.314], [4.321, 3.008, 21.15], [6.07, 1.6, 20.666], [4.916, 8.84, 18.094], [7.541, 1.868, 14.587], [7.882, 2.87, 18.989], [-0.381, 5.299, 14.748], [-0.023, 4.2, 14.675], [1.708, 7.913, 16.076], [6.6, 6.908, 18.913], [2.544, 8.668, 16.781], [1.641, 6.706, 16.353], [7.477, 4.386, 15.456]]}, "run_times": ["melt and quench of 2 cells with the learned potential PET-MAD, 64 runs (154 atoms): 2,190 to 4,213 s each on 4 vCPUs (AMD EPYC, Intel Xeon).", "r²SCAN relaxation, 121 runs (154 atoms): 111 to 4,008 s each on 16 vCPUs (AMD EPYC, Intel Xeon).", "HSE06 single point, 4 runs (154 atoms): 328 to 388 s each on 16 vCPUs (AMD EPYC)."]}